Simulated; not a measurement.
{"formula": "Ge3As2P", "space_group": "C2/m", "property": "Bader charges", "method": {"name": "r²SCAN+rVV10, with Bader's analysis of the density", "program": "our DFT code", "known_error": "In our tests on over 100 crystals, our DFT code's and VASP's mean charges of an element differed by 0.01 e in the median, and by about 0.3 e at most, in perchlorates, where our DFT code's match a calculation with all the electrons."}, "notes": ["Sites are numbered by element in the order of the structure's list, and are given only where an element's atoms differ by 0.05 e or more.", "A Bader charge is not an oxidation state: in a salt it's usually smaller, and in an alloy it also counts how the atoms share the space.", "Our own script averages the atoms' charges, and gives any maximum of the density on a bond between two like atoms of a non-metal or metalloid to those atoms."], "caution": "The crystal's structure or ground state is in some doubt; see the notes after the results.", "structure": {"cell": {"a": 15.849, "b": 3.729, "c": 9.532, "beta": 103.24}, "sites": [["Ge", "4i", 0.0681, 0, 0.0917], ["Ge", "4i", 0.2554, 0, 0.7089], ["Ge", "4i", 0.3701, 0, 0.5746], ["As", "4i", 0.0331, 0, 0.3329], ["As", "4i", 0.3419, 0, 0.9564], ["P", "4i", 0.339, 0, 0.3229]], "relaxed_in": "r²SCAN+rVV10", "starting_structure": "a calculated one from the Open Quantum Materials Database"}, "values": {"mean_charges_e": {"Ge": 0.38, "As": -0.31, "P": -0.5}, "charges_of_unlike_sites_e": {"Ge1": 0.3, "Ge2": 0.44, "Ge3": 0.38}, "mean_basin_volumes_Å3": {"Ge": 18.9, "As": 27.5, "P": 25.5}}, "ground_state": {"method": "r²SCAN+rVV10", "program": "our DFT code", "energy_above_hull_meV_per_atom": 1, "magnetic_order": "none"}, "notes_on_the_results": {"notes": ["The remaining notes are on the crystal's structure and ground state.", "At its size, the gap in r²SCAN+rVV10 is typically 20 to 40% too narrow, by our tests, and can be under half the real one."]}, "run_times": {"this_property": ["Our DFT code, r²SCAN+rVV10 single point with Bader charges (12 atoms, 144 k-points): 15 s on 16 vCPUs (AMD EPYC)."]}}